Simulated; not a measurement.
{"formula": "Yb3Ga4Ge6", "space_group": "C2/m", "property": "orbital make-up of the electronic states", "method": {"name": "r²SCAN, with Löwdin's projections of the states", "program": "our DFT code", "known_error": "In our tests on 61 crystals, our DFT code and VASP agreed within 0.05 eV on a centre and 1 point on a share nine times in ten, but another choice of orbitals often changes a share by 10 to 60% of itself, and typically moves a centre by 0.1 eV, or by 0.3 for an early metal's d and 0.7 for a metal's p."}, "notes": ["Our DFT code projects the states on free atoms' orbitals, made orthogonal by Löwdin's method, and our own script averages over energy, so counts and shares are approximate.", "A shell's centre is the mean energy of the middle 80% of its filled states, over all its element's atoms, and its marks are the means around their 10% and 90% points. Its count includes its share of the bonds, so a formally empty shell has one too.", "Energies are from the Fermi level, and states are counted down to −12 eV, or −17 for Yb 5d, Ga 4s, Ga 4p, Ge 4s and Ge 4p. A shell may have gaps between its marks, so its centre is a mean and needn't be a level. Weight in a distant band can pull a mark far out, and the centre too.", "Densities of states are of both spins, and are converged to about 5%, except beside narrow peaks and in dips. Those at the Fermi level are averaged over about 0.1 eV, so beside a steep edge they take in its tail.", "The rest of the states lies in shells that aren't named, such as most elements' outer s, or in no orbital, as between the atoms. Most metals' empty p shells aren't projected on, so their neighbours' counts and shares take in part of that weight.", "The d shell of Yb is wide enough to take in part of the neighbours' states, so its weight in the filled states and at the Fermi level can be too high.", "These states are calculated without spin–orbit coupling, which would split Yb 4f.", "The remaining notes are on the crystal's structure and ground state.", "r²SCAN binds trivalent Yb too weakly, by about 0.6 eV for each Yb atom beyond its usual error, and divalent YbCl₂ by 0.4, in our tests against measurement. It also puts Yb's filled 4f levels too high, which narrows the gap of a compound of divalent Yb or closes it."], "caution": "The crystal's structure or ground state is in some doubt; see the notes after the results.", "structure": {"cell": {"a": 23.854, "b": 4.226, "c": 10.701, "beta": 91.12}, "sites": [["Yb", "4i", 0.0229, 0, 0.3392], ["Yb", "4i", 0.1431, 0, 0.6042], ["Yb", "4i", 0.3239, 0, 0.9545], ["Ga", "4i", 0.077, 0, 0.0877], ["Ga", "4i", 0.2582, 0, 0.24], ["Ga", "4i", 0.3621, 0, 0.6191], ["Ga", "4i", 0.4332, 0, 0.2289], ["Ge", "4i", 0.1059, 0, 0.8661], ["Ge", "4i", 0.152, 0, 0.2598], ["Ge", "4i", 0.2095, 0, 0.8589], ["Ge", "4i", 0.2745, 0, 0.4713], ["Ge", "4i", 0.4463, 0, 0.4658], ["Ge", "4i", 0.477, 0, 0.894]], "relaxed_in": "r²SCAN", "starting_structure": "a calculated one from the Materials Project"}, "values": {"filled_shells": {"Yb 5d": {"electrons_per_atom": 1.7, "centre_eV": -4.72, "lower_mark_eV": -10.4, "upper_mark_eV": -1.0}, "Yb 4f": {"electrons_per_atom": 13.8, "centre_eV": -0.38, "lower_mark_eV": -0.5, "upper_mark_eV": -0.2}, "Ga 4s": {"electrons_per_atom": 1.0, "centre_eV": -7.36, "lower_mark_eV": -11.1, "upper_mark_eV": -3.3}, "Ga 4p": {"electrons_per_atom": 2.0, "centre_eV": -4.22, "lower_mark_eV": -10.1, "upper_mark_eV": -1.4}, "Ge 4s": {"electrons_per_atom": 1.2, "centre_eV": -9.16, "lower_mark_eV": -11.6, "upper_mark_eV": -4.4}, "Ge 4p": {"electrons_per_atom": 2.8, "centre_eV": -3.48, "lower_mark_eV": -7.7, "upper_mark_eV": -1.3}}, "states_at_the_fermi_level_per_eV_per_atom": 0.24, "mean_states_per_eV_per_atom_in_ranges_from_the_fermi_level": {"−1.5 to 0 eV": 2.32, "−0.3 to 0 eV": 3.19, "0 to 0.3 eV": 0.2, "0 to 1.5 eV": 0.39}, "shares_at_the_fermi_level_percent": {"Yb 4f": 53, "Ge 4p": 19, "Yb 5d": 11, "Ga 4p": 7, "Ge 4s": 4, "Ga 4s": 3, "the rest": 3}, "states_at_the_fermi_level_per_eV_per_atom_of_its_element": {"Yb 5d": 0.11, "Yb 4f": 0.56, "Ga 4s": 0.022, "Ga 4p": 0.059, "Ge 4s": 0.02, "Ge 4p": 0.1}}, "ground_state": {"method": "r²SCAN", "program": "our DFT code", "energy_above_hull_meV_per_atom": 11, "magnetic_order": "none"}, "notes_on_the_results": {"notes": ["Within 1.5 eV of the Fermi level the density of states, per eV and atom and averaged over about 0.1 eV, is highest (10.43) at −0.40 eV. It stays above half of that from −0.53 to −0.23 eV. Within 1.5 eV of the Fermi level it is lowest (0.17) at +0.10 eV.", "The remaining notes are on the crystal's structure and ground state.", "Spin–orbit coupling takes the ground state's density of states at the Fermi level from 0.24 to 0.97 per eV per atom. So large a change may come from a sharp peak, and is then unreliable."]}, "run_times": {"this_property": ["Our DFT code, r²SCAN single point with density of states (26 atoms, 324 k-points, 1,536-point k-mesh for the density of states): 6.2 min on 16 vCPUs (AMD EPYC)."]}}